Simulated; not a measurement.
{"formula": "Ga(NH3)3F3", "space_group": "P2_1/c", "property": "refractive index and optical absorption", "method": {"name": "r²SCAN+rVV10 by independent particles, moved to HSE06's gap, without excitons, local fields, phonons or spin–orbit coupling", "program": "dft", "known_error": "In our tests on three crystals of molecules or rare-gas atoms the refractive index was 6 to 9% too high, partly because their relaxed cells are denser than the measured ones."}, "notes": ["The onsets rest on HSE06's gap, which is too narrow in such crystals, and leave out excitons, which lower a real edge and so take back much of that error, or reverse it. In our two tests, that gap lay 0.3 and 0.4 eV above the measured edge of absorption.", "The remaining notes are on the crystal's structure and ground state.", "In a crystal of molecules, the gap in r²SCAN+rVV10 was typically 35 to 45% narrower than by G₀W₀ in our tests."], "values": {"refractive_index_at_long_wavelengths": 1.5, "electronic_permittivity": 2.26, "refractive_index_at_589_nm": 1.51, "birefringence_at_long_wavelengths": 0.01, "birefringence_at_589_nm": 0.01, "abbe_number": 87, "onset_of_direct_absorption_at_1_per_μm_eV": 7.79, "onset_above_band_gap_eV": 0.77, "onset_of_direct_absorption_at_10_per_μm_eV": 8.54, "direct_absorption_at_589_nm_per_μm": 0, "efficiency_of_an_ideal_solar_cell_0.5_μm_thick_by_direct_absorption_percent": 0.0}, "structure": {"cell": {"a": 8.401, "b": 7.222, "c": 8.062, "beta": 90.67}, "sites": [["Ga", "2a", 0, 0, 0], ["Ga", "2d", 0.5, 0, 0.5], ["N", "4e", 0.0666, 0.2268, 0.5085], ["N", "4e", 0.2211, 0.5717, 0.4158], ["N", "4e", 0.4161, 0.5255, 0.7636], ["H", "4e", 0.0105, 0.1578, 0.6022], ["H", "4e", 0.0419, 0.1569, 0.401], ["H", "4e", 0.186, 0.2095, 0.5285], ["H", "4e", 0.2274, 0.5884, 0.2897], ["H", "4e", 0.2573, 0.6927, 0.4712], ["H", "4e", 0.2946, 0.541, 0.7632], ["H", "4e", 0.3021, 0.0283, 0.946], ["H", "4e", 0.4374, 0.0889, 0.1923], ["H", "4e", 0.4621, 0.6343, 0.699], ["F", "4e", 0.0778, 0.5293, 0.7251], ["F", "4e", 0.3017, 0.5912, 0.0778], ["F", "4e", 0.4204, 0.2502, 0.5036]], "relaxed_in": "r²SCAN+rVV10", "starting_structure": "a calculated one from the Materials Project"}, "ground_state": {"method": "r²SCAN+rVV10", "program": "dft", "energy_above_hull_meV_per_atom": 0, "magnetic_order": "none"}, "notes_on_the_results": {"notes": ["Every transition is moved up by 1.26 eV, which makes the least direct gap 7.06 eV, as in HSE06. The band gap in HSE06 is 7.02 eV, and without phonons nothing is absorbed between the two.", "The transition across r²SCAN+rVV10's least direct gap, at Γ, is forbidden or nearly so: its Kane energy 2|p|²/m is under 0.01 eV. The first transition at that point whose mean Kane energy is 1 eV or more lies 0.70 eV higher.", "Direct absorption that is under 1 per μm, but can still matter in a thick piece, begins at the least direct gap of 7.06 eV.", "Some polarisation reaches 1 per μm at 7.77 eV, and at 8.02 eV all of them do, a spread of 0.25 eV. The first polarisation lies at 37° from c and the last at 30° from a, 84° apart.", "Up to 14 eV, the mean ε₂, smoothed by 0.1 eV, has a peak of 2.3 at 12.8 eV."]}, "run_times": {"this_property": ["HSE06 single point with band energies (64 atoms, 12 k-points, bands at 6 k-points): 19 s on 16 vCPUs (Intel Xeon 6975P-C).", "r²SCAN+rVV10 single point with independent-particle optics (64 atoms, 36 k-points, 18-point k-mesh for the optics, 257 bands, k·p interpolation between the k-points): 52 s on 16 vCPUs (AMD EPYC).", "r²SCAN+rVV10 single point with independent-particle optics (64 atoms, 36 k-points, 1 k-point for the optics, 101 empty bands): 24 s on 16 vCPUs (AMD EPYC).", "Together these used 25 vCPU-minutes."]}}